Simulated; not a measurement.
{"formula": "Cr6CN2", "space_group": "P-31m", "property": "dilute substitutional solute", "of": {"solute": "Sn"}, "method": {"name": "r²SCAN supercell, relaxed in a fixed cell and corrected for its strain", "program": "dft", "known_error": "In pure non-magnetic metals, plain r²SCAN missed 22 measured heats of solution by 0.13 eV on average and up to 0.5, 32 changes of volume by 0.6 Å³ and up to 3.8, with transition metals' the worst, and 18 bindings with a vacancy by 0.07 eV and up to 0.2, and all three heats at saturation were 0.3 to 0.7 eV too high; no compound was checked; no magnet was checked in this functional."}, "notes": ["One atom of Sn took the place of one of Cr or C or N in an antiferromagnetic supercell of 72 atoms that repeats every 9.7 Å, and the atoms were relaxed in the fixed cell. Each of four unlike sites was calculated.", "The remaining notes are on the crystal's structure and ground state.", "r²SCAN can give a metal moments that are too large, or that the real one lacks, and can choose the wrong order.", "r²SCAN puts the magnetic metals Cr, Fe and Co too low in energy beside many of their compounds, so this crystal's energy above the hull may be too high."], "caution": "Some of these results are doubtful; see the notes after them.", "values": {"replaces": "Cr", "heat_of_solution_from_its_element_eV": 3.09, "chemical_potential_of_the_replaced_atom_for_that_heat_from_its_element_eV": 0.0, "heat_of_solution_at_saturation_eV": 3.09, "change_of_volume_Å3_per_solute_atom": 10.4}, "structure": {"cell": {"a": 4.874, "c": 4.533}, "sites": [["Cr", "6k", 0.338, 0, 0.2461], ["C", "1a", 0, 0, 0], ["N", "2d", "1/3", "2/3", 0.5]], "relaxed_in": "r²SCAN", "starting_structure": "a calculated one, made by putting other elements into a structure from the Materials Project or the Crystallography Open Database and relaxing it with the learned potential PET-OMat"}, "ground_state": {"method": "r²SCAN", "program": "dft", "energy_above_hull_meV_per_atom": 93, "magnetic_order": "antiferromagnetic"}, "notes_on_the_results": {"notes": ["Its heat of solution on Cr is 3.09 eV, counted from grey Sn (space group Fd-3m). By these energies the host lies above a mixture of other phases, and so can't grow in equilibrium. The conditions that those would set stand in for its growth, with a chemical potential, counted from the element at 0 K, of 0.00 eV for Cr. The heat would be 3.18 eV on Cr, 5.73 eV on C and 6.04 eV on N. None of the compounds of Sn that were calculated would form first in that growth, so the heat at saturation is the same. The higher the heat at saturation, the less dissolves. The host lies 93 meV per atom above its competing phases of other formulas, and is taken as level with them for the chemical potentials, which is a convention: setting them by the host and some of those phases could move a heat by many times that much. r²SCAN puts grey tin about 0.1 eV too low beside the metal, which raises a heat that is counted from it.", "With the Sn on Cr, relaxing moves the nearest atoms: 2 N by 0.17 Å outwards; 1 C by 0.30 Å outwards. The Sn ends 0.22 Å off the site, and as nearest neighbours has 1 C at 2.19 Å and 2 N at 2.26 Å. By the cell's stress and the host's bulk modulus, each atom of Sn would swell the crystal by 10.4 Å³, or 100% of a mean atom's volume. For the fixed cell's strain, 0.05 eV has been taken off its energy there. For a large misfit, larger cells changed the heats by up to 0.2 eV in our three tests, and may change them by more. The Sn itself has next to no moment. The cell has a net moment of 2.57 μB.", "On Cr the Sn would change the volume by +9.7 Å³, and has 1 C at 2.22 Å, 2 N at 2.24 to 2.28 Å and 1 Cr at 2.64 Å. On C it would change the volume by +20.3 Å³, ends 0.98 Å off the site, and has 6 Cr at 2.35 to 2.69 Å. On N it would change the volume by +23.0 Å³, ends 0.76 Å off the site, and has 8 Cr at 2.38 to 2.73 Å and 2 N at 2.69 Å.", "No site between the atoms was calculated. Each cell was relaxed again after the Sn had been pushed 0.3 Å off its place, so that no symmetry could hold it. That lowered the cell's energy by 1.02 eV for the lone Sn on C, and the results above are for that form. A lower form may still have been missed. Zero-point motion and the entropy of vibrations are left out.", "The remaining notes are on the crystal's structure and ground state.", "A non-collinear magnetic order, of which none was calculated, is likely to be lower.", "In its magnetic order, a distortion strains the crystal by up to 1.0% and shifts atoms by up to 0.10 Å, which is averaged out in the structure that is given."]}, "run_times": {"this_property": ["Choice of a supercell: 2 s on 16 vCPUs (Intel Xeon).", "r²SCAN single point, 8 runs (spin-polarised): from 32 s (18 atoms, 768 k-points) to 21 min (72 atoms, 192 k-points) on 16 vCPUs, summing to 80 min.", "r²SCAN relaxation in a fixed cell, 13 runs (72 atoms, 3×3×3 k-mesh, spin-polarised): from 1.9 min (7 steps) to 15 min (11 steps) on 16 vCPUs (Intel Xeon), summing to 80 min.", "Together these used 43 vCPU-hours.", "Its runs, timed or not, include those on the perfect crystal, but not any shared ones behind its elements' energies and its competing phases."]}}